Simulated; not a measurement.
{"material": "amorphous Ti₆₂Hf₃₈ oxide", "family": "optical oxide films and glasses", "design": {"base": "Ti", "second": "Hf", "second_percent": 38, "third": null, "third_percent": 0, "fourth": null, "fourth_percent": 0}, "nominal_atomic_percent": {"Hf": 12.67, "O": 66.67, "Ti": 20.67}, "method": "One cell of this glass, which learned potentials quenched from the melt and DFT then relaxed. One cell's values scatter about the glass's. Springs kept the hot anions from pairing. So fast a quench leaves more disorder than a real glass has, and the composition may really crystallise or unmix. VASP then calculated the cells in r²SCAN+rVV10 at one k-point, without spin. A cell counts as relaxed if no force is over 0.15 eV/Å. A learned potential proposes how the ions follow a strain or a field, and directions in which it slides are pinned. That can leave one cell's modulus a fifth too high. The moduli are Voigt's averages, an upper bound. Neighbours are counted within 1.32 times the cation's usual distance to its three nearest anions, and their means are over the cations. The mean bond length averages each kind of bond's median. The formation energy is from the elements' crystals and molecules, whose runs had their own cutoff and k-meshes, with no correction. The electrons' responses are plain r²SCAN's. The spectrum is of independent electrons on a finer mesh, with the empty bands raised by HSE06's shift. Tauc's line is fitted where α is 30,000 to 200,000 per cm, and no gap is given where it ends well below the cells' lowest transitions. The index is at 633 nm, from ε∞ in a finite field, with that spectrum's dispersion.", "check_against_measurements": {"summary": "Against measurements on dense films and bulk glasses of oxides and oxynitrides, this method's mean error, and its root-mean-square error in a change, were: density 1% low and 5% (45 cases); Young's modulus 18% low and 21% (29 cases); index 1% high and 3% (34 cases); dielectric constant κ 3% low and 37% (76 cases); Tauc gap 13% low and 23% (31 cases, and 1 with no value). Over amorphous materials of all sorts, they were 1% high and 2% for 50 bond lengths, and 1% high and 13% for 53 coordination numbers. No formation energy or thermal conductivity was compared.", "properties": {"density": {"bar": "met", "least_change_taken_as_resolved": "12%"}, "Young's modulus": {"bar": "missed, with an error in a change of 21% (23% among films), against a bar of 11% and 64% for predicting no change", "least_change_taken_as_resolved": "26%"}, "refractive index": {"bar": "missed, with an error in a change of 4.1% among films, against a bar of 3.5% and 19% for predicting no change", "least_change_taken_as_resolved": "7%"}, "dielectric constant κ": {"bar": "missed, with an error in a change of 37% (45% among films), against a bar of 15% and 90% for predicting no change", "least_change_taken_as_resolved": "57%"}, "Tauc gap": {"bar": "missed, with an error in a change of 23%, against a bar of 9% and 39% for predicting no change", "least_change_taken_as_resolved": "26%"}, "mean bond length": {"bar": "missed, with an error in a change of 2.7% among films, against a bar of 2% and 22% for predicting no change", "least_change_taken_as_resolved": "4%"}, "mean coordination number": {"bar": "missed, with an error in a change of 13% (15% among films), against a bar of 10% and 69% for predicting no change", "least_change_taken_as_resolved": "17%"}}}, "atoms_in_the_cell": {"Hf": 13, "O": 68, "Ti": 21}, "density_g_per_cm3": 6.188, "youngs_modulus_gpa": 147.944, "mean_coordination": 6.0, "mean_bond_length_angstrom": 2.006, "formation_energy_ev_per_atom": -3.463, "static_dielectric_constant": 24.067, "refractive_index": 2.288, "tauc_gap_ev": 4.098, "bulk_modulus_gpa": 115.693, "shear_modulus_gpa": 57.482, "electronic_dielectric_constant": 4.976, "hse06_gap_between_levels_at_gamma_ev": 3.918, "failures": [], "structure_from_the_learned_potential": {"cubic_cell_side_angstrom": 10.595, "positions_angstrom": {"Hf": [[9.451, 0.319, 4.599], [5.158, 0.479, 10.568], [9.97, 4.89, 6.186], [7.698, 8.014, 4.8], [5.091, 10.189, 5.798], [7.355, 8.863, 1.875], [10.475, 8.291, 6.909], [8.399, 1.403, 1.014], [9.735, 10.098, 9.386], [4.653, 6.725, 4.493], [0.742, 5.33, 9.084], [0.683, 1.917, 6.94], [6.523, 4.861, 6.647]], "O": [[8.265, 4.175, 5.18], [8.671, 7.646, 3.01], [0.786, 7.608, 2.328], [9.754, 5.142, 3.008], [5.412, 3.589, 5.598], [0.841, 0.607, 5.233], [7.355, 5.111, 2.51], [6.618, 6.326, 5.192], [0.805, 5.723, 4.783], [7.2, 4.773, 10.252], [8.245, 5.453, 7.654], [9.002, 3.28, 1.514], [7.727, 9.881, 3.692], [3.871, 8.698, 4.874], [9.849, 1.399, 10.154], [6.909, 1.817, 10.319], [0.134, 6.346, 7.451], [9.691, 6.065, 10.084], [9.009, 9.339, 5.8], [5.306, 9.024, 1.173], [10.339, 10.005, 3.008], [6.847, 0.899, 5.409], [8.631, 9.895, 0.64], [3.961, 7.675, 9.073], [5.034, 5.245, 3.02], [3.19, 2.654, 3.665], [1.017, 8.428, 5.246], [0.825, 2.902, 2.771], [1.659, 1.542, 8.815], [5.338, 4.713, 8.414], [7.947, 0.11, 8.274], [2.382, 10.109, 3.223], [2.751, 8.753, 1.107], [1.812, 6.682, 10.352], [0.013, 3.738, 7.804], [2.553, 5.084, 8.255], [1.57, 8.402, 8.102], [3.996, 0.554, 1.594], [4.584, 6.286, 6.524], [4.967, 0.147, 3.849], [5.955, 8.1, 3.452], [2.74, 2.267, 6.813], [2.673, 2.623, 0.743], [0.064, 10.389, 7.679], [3.185, 10.38, 6.542], [9.202, 1.634, 6.3], [8.89, 8.321, 8.511], [6.081, 9.529, 9.547], [3.468, 10.308, 9.451], [5.255, 3.772, 0.707], [7.046, 7.167, 0.615], [3.496, 7.383, 2.901], [0.639, 9.278, 10.469], [6.514, 7.236, 8.734], [9.34, 6.892, 5.384], [4.544, 2.091, 9.39], [1.156, 0.769, 1.252], [0.574, 3.827, 10.517], [7.077, 3.036, 7.795], [6.654, 0.416, 1.716], [5.375, 0.774, 7.4], [6.427, 8.81, 6.419], [0.637, 3.368, 5.389], [1.746, 5.18, 2.262], [8.527, 1.656, 3.265], [6.311, 2.819, 3.265], [3.312, 4.98, 4.673], [4.515, 6.402, 0.632]], "Ti": [[7.486, 1.461, 7.085], [0.096, 4.125, 1.733], [1.145, 2.035, 10.42], [2.382, 8.744, 9.604], [10.293, 6.794, 3.631], [3.56, 1.202, 7.958], [1.757, 4.206, 4.128], [2.604, 1.61, 2.176], [2.396, 6.746, 1.475], [6.603, 0.994, 3.524], [4.024, 5.997, 8.179], [5.984, 3.358, 9.656], [8.134, 3.802, 3.318], [8.082, 6.141, 9.396], [5.982, 5.32, 1.278], [4.69, 3.689, 3.993], [4.057, 9.177, 2.694], [0.963, 9.508, 1.804], [7.131, 8.952, 8.144], [2.115, 9.795, 5.084], [5.428, 7.769, 10.306]]}}, "structure_relaxed_by_dft": {"cubic_cell_side_angstrom": 10.58, "positions_angstrom": {"Hf": [[9.426, 0.32, 4.594], [5.159, 0.471, 10.554], [9.952, 4.888, 6.179], [7.689, 7.996, 4.787], [5.087, 10.178, 5.789], [7.353, 8.851, 1.867], [10.46, 8.273, 6.893], [8.388, 1.41, 1.01], [9.716, 10.089, 9.38], [4.64, 6.723, 4.49], [0.74, 5.319, 9.074], [0.665, 1.907, 6.935], [6.494, 4.878, 6.651]], "O": [[8.238, 4.17, 5.183], [8.672, 7.639, 3.0], [0.799, 7.589, 2.314], [9.752, 5.126, 3.033], [5.392, 3.597, 5.608], [0.838, 0.61, 5.222], [7.349, 5.103, 2.504], [6.606, 6.322, 5.179], [0.815, 5.731, 4.794], [7.191, 4.766, 10.238], [8.229, 5.454, 7.648], [8.986, 3.291, 1.498], [7.717, 9.873, 3.682], [3.875, 8.688, 4.88], [9.846, 1.4, 10.154], [6.9, 1.809, 10.301], [0.135, 6.334, 7.446], [9.684, 6.048, 10.095], [8.996, 9.323, 5.785], [5.302, 9.014, 1.158], [10.321, 10.003, 2.994], [6.822, 0.904, 5.394], [8.611, 9.884, 0.624], [3.964, 7.662, 9.062], [5.024, 5.248, 3.017], [3.18, 2.645, 3.664], [1.013, 8.411, 5.224], [0.82, 2.9, 2.753], [1.662, 1.516, 8.803], [5.313, 4.723, 8.422], [7.944, 0.11, 8.256], [2.372, 10.081, 3.216], [2.748, 8.726, 1.094], [1.826, 6.678, 10.318], [0.007, 3.728, 7.799], [2.54, 5.038, 8.229], [1.567, 8.403, 8.08], [3.994, 0.53, 1.594], [4.59, 6.277, 6.518], [4.961, 0.13, 3.83], [5.947, 8.097, 3.434], [2.728, 2.27, 6.806], [2.695, 2.609, 0.746], [0.058, 10.383, 7.661], [3.18, 10.381, 6.531], [9.171, 1.634, 6.284], [8.886, 8.305, 8.497], [6.091, 9.51, 9.536], [3.474, 10.281, 9.449], [5.249, 3.765, 0.714], [7.037, 7.158, 0.608], [3.475, 7.393, 2.915], [0.63, 9.253, 10.456], [6.502, 7.222, 8.711], [9.327, 6.879, 5.381], [4.535, 2.092, 9.38], [1.183, 0.753, 1.238], [0.607, 3.825, 10.509], [7.052, 3.042, 7.801], [6.646, 0.412, 1.707], [5.38, 0.767, 7.4], [6.425, 8.8, 6.402], [0.614, 3.364, 5.374], [1.753, 5.177, 2.257], [8.508, 1.669, 3.255], [6.292, 2.823, 3.266], [3.301, 4.981, 4.666], [4.497, 6.408, 0.651]], "Ti": [[7.46, 1.466, 7.083], [0.084, 4.129, 1.72], [1.162, 2.026, 10.41], [2.373, 8.722, 9.599], [10.296, 6.796, 3.625], [3.549, 1.206, 7.948], [1.731, 4.207, 4.121], [2.606, 1.589, 2.177], [2.46, 6.709, 1.455], [6.587, 0.996, 3.516], [3.992, 5.982, 8.166], [5.973, 3.351, 9.638], [8.12, 3.791, 3.33], [8.074, 6.134, 9.396], [5.97, 5.312, 1.288], [4.666, 3.692, 4.002], [4.073, 9.177, 2.693], [0.963, 9.466, 1.8], [7.13, 8.935, 8.122], [2.105, 9.79, 5.074], [5.423, 7.765, 10.279]]}}, "run_times": ["melt and quench on the learned potential PET-MAD-S 1.6 (with VASP's single points, to correct its pressure), 6 runs (99 to 102 atoms): 6,796 to 10,091 s each on 4 vCPUs (AMD EPYC, Intel Xeon).", "r²SCAN+rVV10 relaxation in VASP, 6 runs (99 to 102 atoms): 483 to 1,843 s each on 16 vCPUs (AMD EPYC, Intel Xeon).", "r²SCAN response to a field in VASP, 4 runs (102 atoms): 914 to 2,208 s each on 16 vCPUs (AMD EPYC, Intel Xeon).", "r²SCAN+rVV10 force constants in VASP, 4 runs (102 atoms): 738 to 1,289 s each on 16 vCPUs (AMD EPYC, Intel Xeon).", "r²SCAN+rVV10 elastic constants in VASP, 6 runs (99 to 102 atoms): 1,223 to 3,535 s each on 16 vCPUs (AMD EPYC, Intel Xeon).", "HSE06 levels in VASP, 4 runs (102 atoms): 169 to 310 s each on 16 vCPUs (AMD EPYC, Intel Xeon).", "r²SCAN optical spectrum in VASP, 4 runs (102 atoms): 842 to 1,036 s each on 16 vCPUs (AMD EPYC, Intel Xeon)."]}